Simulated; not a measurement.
{"formula": "LiF", "space_group": "Fm-3m", "property": "relaxed structure and ground state", "method": {"name": "r²SCAN+rVV10", "program": "dft", "in_general": "The crystal is relaxed with density functional theory in a plane-wave PAW code, using r²SCAN+rVV10, with spin. That is r²SCAN, a meta-GGA functional, with the nonlocal rVV10 term for dispersion forces. DFT starts from a learned potential's guess (PET-MAD or PET-OMat) where that lies near the starting structure, and from the starting structure too where the guess goes far. A few collinear magnetic orders are tried wherever a moment survives, and the relaxation keeps the starting symmetry unless such an order lowers it. All this is at 0 K, for perfectly ordered crystals, without zero-point energy, spin–orbit coupling or a Hubbard U."}, "structure": {"cell": {"a": 3.974}, "sites": [["Li", "4a", 0, 0, 0], ["F", "4b", 0.5, 0.5, 0.5]], "relaxed_in": "r²SCAN+rVV10", "starting_structure": "a measured one from the Crystallography Open Database", "before_relaxation": {"space_group": "Fm-3m", "cell": {"a": 4.028}, "sites": [["Li", "4a", 0, 0, 0], ["F", "4b", 0.5, 0.5, 0.5]]}}, "values": {"volume_Å3_per_atom": 7.84, "density_g_per_cm3": 2.75, "formation_energy_eV_per_atom": -3.201, "cohesive_energy_eV_per_atom": 4.46, "band_gap_eV": 10.38, "least_direct_gap_eV": 10.38, "magnetic_order": "none"}, "measured": ["Measured at an unlisted temperature: a = 4.028 Å (Ott, Zeitschrift für Kristallographie, 1926; COD 1010990). Cells that old were often given in kX units, and so may be 0.2% too short. The relaxed volume is 4.0% smaller."], "notes_on_the_results": {"notes": ["Relaxed LiF: space group Fm-3m, 2 atoms in the primitive cell, 7.84 Å³ per atom, 2.75 g/cm³", "Neighbours: Li has 6 F at 1.99 Å [LiF₆ octahedron]. F has 6 Li at 1.99 Å. The shortest Li–Li distance is 2.81 Å.", "Formation energy: −3.201 eV per atom, from bcc Li (space group Im-3m) and F₂ molecules.", "Cohesive energy: 4.46 eV per atom, from free atoms. The elements' own are Li 1.62, F 0.89.", "Magnetism: no moments survive from a start with parallel spins.", "Band gap (r²SCAN+rVV10): 10.38 eV, direct, at Γ."]}, "run_times": {"this_calculation": ["r²SCAN+rVV10 single point, 2 runs (2 atoms): 2 s (13×13×13 k-mesh) and 4 s (8×8×8 k-mesh, spin-polarised) on 4 vCPUs (Intel Xeon).", "r²SCAN+rVV10 relaxation (2 atoms, 8×8×8 k-mesh, 5 steps): 5 s on 4 vCPUs (Intel Xeon).", "r²SCAN+rVV10 single point with band energies, 2 runs (2 atoms, 8×8×8 k-mesh): 1 s (bands at 9 k-points) and 2 s (bands at 132 k-points) on 4 vCPUs.", "Together these used 56 vCPU-seconds."]}}